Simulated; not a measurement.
{"formula": "CsLi2SbI6", "space_group": "R-3", "property": "refractive index and optical absorption", "method": {"name": "r²SCAN+rVV10 by independent particles, moved to HSE06's gap, without excitons, local fields, phonons or spin–orbit coupling", "program": "dft", "known_error": "In our tests on 54 crystals with direct gaps over 1.2 eV, it missed the refractive index measured below the gap by 3% on average, while Abbe numbers were about a quarter too high, and absorption near the edge was often only half the measured."}, "notes": ["The onsets share the error of HSE06's gap. In our tests on 31 oxides and halides of Zn, Cd, Ga, In, Ge, Sn or Sb, HSE06's gap was nearly always narrower than the measured one, by 0.55 eV on average.", "Coordinates of k are in the reciprocal axes of the conventional cell.", "The remaining notes are on the crystal's structure and ground state.", "The gap of a halide in r²SCAN+rVV10 is typically 25 to 35% too narrow, by our tests.", "With spin–orbit coupling a gap in r²SCAN+rVV10 is usually too narrow, so it needn't be nearer the real one than the gap without."], "caution": "Some of these results are doubtful; see the notes after them.", "values": {"refractive_index_at_long_wavelengths": 2.13, "electronic_permittivity": 4.52, "refractive_index_at_589_nm": 2.3, "refractive_index_at_589_nm_by_polarisation": {"across c": 2.33, "along c": 2.24}, "birefringence_at_long_wavelengths": 0.063, "birefringence_at_589_nm": 0.098, "abbe_number": 7.4, "onset_of_direct_absorption_at_1_per_μm_eV": 3.32, "onset_above_band_gap_eV": 0.05, "onset_of_direct_absorption_at_10_per_μm_eV": 3.34, "direct_absorption_at_589_nm_per_μm": 0, "efficiency_of_an_ideal_solar_cell_0.5_μm_thick_by_direct_absorption_percent": 2.1}, "structure": {"cell": {"a": 7.437, "c": 27.401}, "sites": [["Cs", "3a", 0, 0, 0], ["Li", "6c", 0, 0, 0.1665], ["Sb", "3b", 0, 0, 0.5], ["I", "18f", 0.0015, 0.3274, 0.2289]], "relaxed_in": "r²SCAN+rVV10", "starting_structure": "a calculated one from the Alexandria database"}, "ground_state": {"method": "r²SCAN+rVV10", "program": "dft", "energy_above_hull_meV_per_atom": 45, "magnetic_order": "none"}, "notes_on_the_results": {"notes": ["Every transition is moved up by 0.42 eV, which makes the least direct gap 3.32 eV, as in HSE06. The band gap in HSE06 is 3.27 eV, and without phonons nothing is absorbed between the two.", "The transition across r²SCAN+rVV10's least direct gap, at a point near k = (0.25, −0.05, 1.08), is allowed: its Kane energy 2|p|²/m is 1.38 eV, as a mean over polarisations (1.9 across c and 0.34 along c).", "Up to 10 eV, the mean ε₂, smoothed by 0.1 eV, has peaks of 9.4 at 3.5 eV, 8.4 at 4.6 eV and 5.9 at 8.2 eV.", "Spin–orbit coupling, which is left out, narrows the least direct gap by 0.32 eV, and may move the onsets by as much. A solar cell's efficiency could be far from this one."]}, "run_times": {"this_property": ["HSE06 single point with band energies (10 atoms, 25 k-points, bands at 5 k-points): 43 s on 16 vCPUs (Intel Xeon).", "r²SCAN+rVV10 single point with independent-particle optics (10 atoms, 49 k-points, 139 bands, k·p interpolation between the k-points): 1.8 min on 4 vCPUs (Intel Xeon).", "r²SCAN+rVV10 single point with independent-particle optics (10 atoms, 49 k-points, 1 k-point for the optics, 28 empty bands): 67 s on 4 vCPUs (Intel Xeon).", "Together these used 23 vCPU-minutes."]}}